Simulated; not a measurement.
{"fragment": "CH3CHOH", "formula": "C2H5O", "covered_by": "tmm*, 3 in the cell, or 2.9 a nm²", "abbreviations": {"tmm": "trimethylenemethane, C4H6"}, "face": "Ru(0001)", "about": "Part of a network of reactions for the thermal atomic layer deposition of Ru on itself. The slab was cut from the crystal at rev-vdW-DF2's lattice (a = 2.711, c = 4.276 Å), and is 6.4 Å thick, with its lowest 50% of atoms held. In rev-vdW-DF2's tests of this slab with Cl, CO and an adatom, a finer k-mesh than the energies' moved an energy of adsorption by up to 0.01 eV (0.5%), a wider cell (where the site was the same) by 0.01 eV (0.6%), and more held layers by 0.07 eV (3.3%), where the percentages are of those energies' mean size.", "method": "Plane-wave PAW DFT in our DFT code. rev-vdW-DF2 made the structures and vibrations, from starts that learned potentials proposed, and r²SCAN+rVV10, optB88-vdW and RPBE are single points on those structures. optB88-vdW is close kin to rev-vdW-DF2, so their agreement shows little. RPBE has no dispersion, so it binds large fragments too weakly, to the slab and to each other. A star marks what is adsorbed. Energies are electronic, with no zero-point energy unless they say so. PET-MAD ran with D3 dispersion. The slab is Ru64, with its lowest 32 atoms held, in a cell of 1.02 nm² by 22.5 Å, with a dipole correction. Its k-mesh is 2×2 shifted for structures and 3×3 shifted for energies, which are extrapolated from a Gaussian smearing of 0.2 eV. Each energy had a search for lower electronic states. rev-vdW-DF2's also tested for a magnet, and the other methods have spin only where it found one. In a bond or a structure the slab's atoms are marked (s) and the layer's (l), and z is from the slab's highest atom under the layer alone. Atoms count as bonded within 1.22 times the sum of their covalent radii plus 0.1 Å, and hollows of different stacking aren't told apart. Wavenumbers are with the slab held still, so by the reduced mass the stretch of a bond to one of its atoms is too low, by up to about half where that atom is much the lighter. The layer is held still too, so the stretch of a heavy atom's bond to one of its light atoms can be several times too low. The layer's copies are spectators, and whatever the equation names is added to them. Every structure has that same count, which stay whole on the slab but are arranged anew, and its energy is taken against the layer alone, as its own search arranged it, which needn't be the lowest way. What is added can squeeze the spectators into the rest of a small cell, which can cost more than on a wide face at this coverage. Only a metal atom that is added, bare or in a complex, may bond to spectators, and not if one of its ligands is their like. Any other bond to one counts as another species, and so as another step. Whether such a layer would form, or last at a process's temperature, isn't tested here.", "the_layer_alone_in_rev-vdW-DF2": {"copies_by_their_bonds": {"C to 1 Ru (×3)": 2, "C to 1 Ru (×4)": 1}}, "known_errors": ["Against 9 binding energies of H, O and small molecules on Ru, Rh and Ir, derived from measurements, the mean absolute error was 0.33 eV (29% of the mean size) in rev-vdW-DF2, 0.49 (43%) in r²SCAN+rVV10, 0.33 (29%) in optB88-vdW and 0.29 (25%) in RPBE. In rev-vdW-DF2, all of them were too strong. RPBE's error is mostly that of NH₃ and two alkanes, which it binds too weakly or not at all. In rev-vdW-DF2, 7 differences between them of over 0.2 eV (0.61 on average) were 25% off, and 100% had the right sign. So rev-vdW-DF2 missed our pass mark (0.2 eV and 25%, with differences under 50% off and 85% right in sign). Trends between faces are barely tested. No measured case had a halogen, a precursor or a large ligand, or was on Mo or a compound.", "That check is of clean faces. Among spectators only two values were checked, water's binding among O on Ru and CO's barrier to burning among O on Rh (with 0.44 of a layer, against the measured 0.5), and the mean absolute error was 0.18 eV (20% of the mean size) in rev-vdW-DF2, 0.33 (37%) in r²SCAN+rVV10, 0.18 (21%) in optB88-vdW and 0.27 (30%) in RPBE. These are too few for a pass.", "A lower arrangement may exist. A fragment that is no step's reactant has seldom had such a start.", "Of 161 random states and tops on covered faces, a search twice as long from another seed found one lower by over 0.1 eV for 29 (18%), by 1.12 eV at most, and only a higher one for 25. It found one for 1 of the 2 that had none.", "In 14 random cases with no spin in the narrower cells, VASP's r²SCAN+rVV10 gave the saddles' heights over their two ends within 0.008 eV of this program's on average (1.0% of their mean size), and 0.04 eV at worst."], "search": "The learned potential PET-MAD relaxed 72 starts, and then 32 changes to the lowest. Some were set aside, as it bonded to a spectator (10 starts). Another learned potential relaxed the lowest again. DFT relaxed 5 of the proposed structures.", "reaction": "2 CH4(g) + H2O(g) → CH3CHOH* + 2.5 H2(g)", "its_energy_eV": {"covered": {"rev-vdW-DF2": 2.25, "r²SCAN+rVV10": 2.23, "optB88-vdW": 2.29, "RPBE": 4.12, "range": "1.89 eV, 69% of their mean size (0.06 eV without RPBE)", "signs": "agree"}, "clean": {"rev-vdW-DF2": 1.23, "r²SCAN+rVV10": 1.24, "optB88-vdW": 1.26, "RPBE": 2.47}}, "rise_from_the_clean_face_eV": {"rev-vdW-DF2": 1.02, "r²SCAN+rVV10": 0.99, "optB88-vdW": 1.03, "RPBE": 1.65, "range": "0.66 eV, 56% of their mean size (0.04 eV without RPBE)", "signs": "agree"}, "in_rev-vdW-DF2": {"bonded": "C to 2 Ru; H to 1 Ru; O to 1 Ru", "bonded_on_the_clean_face": "C to 2 Ru; H to 1 Ru; O to 1 Ru", "bonds_to_the_slab_Å": {"C5–Ru(s)": [2.17, 2.49], "H6–Ru(s)": [1.92], "O7–Ru(s)": [2.26]}, "own_bonds_Å": {"C1–H2": 1.1, "C1–H3": 1.1, "C1–H4": 1.1, "C1–C5": 1.53, "C5–H6": 1.16, "C5–O7": 1.5, "O7–H8": 0.98}, "bader_charge_e": -0.31, "bader_charges_e": {"C1": 0.03, "H2": 0.0, "H3": 0.01, "H4": 0.01, "C5": 0.15, "H6": -0.04, "O7": -1.01, "H8": 0.54}, "work_function_eV": {"the_layer_alone": 4.04, "with_it": 3.89}, "wavenumbers_cm-1": "123 174 209 222 286 289 397 459 502 729 951 965 1028 1088 1203 1340 1413 1436 1440 2318 2924 2986 3017 3467", "to_the_nearest_spectators_Å": ["H2–H(l) 1.85", "O7–H(l) 2.15", "H4–H(l) 2.16"], "structure_Å": "C1 0.00 0.00 3.21; H2 0.83 0.54 3.69; H3 -0.32 -0.78 3.91; H4 -0.82 0.71 3.06; C5 0.45 -0.61 1.87; H6 -0.25 -1.53 1.80; O7 1.74 -1.32 2.12; H8 2.42 -0.61 2.21; Ru(s) -0.60 -1.76 -0.07; Ru(s) 0.70 0.51 0.03; Ru(s) 2.10 -1.76 -0.07; H(l) 1.27 1.80 2.41; H(l) 0.86 -3.23 2.58; H(l) -2.33 -0.66 2.34"}, "run_times": ["a search for a fragment's layers with the learned potential PET-MAD (124 atoms): 1,843 s on 16 vCPUs (AMD EPYC).", "anneals by molecular dynamics, and relaxations with a learned potential, and not DFT (94 atoms): 102 s on one shared H100.", "relaxations with a learned potential, and not DFT, 2 runs (94 to 102 atoms): 1 s each on one shared H100.", "rev-vdW-DF2 relaxation of a slab in our DFT code, 9 runs (94 to 102 atoms): 79 to 282 s each on 16 vCPUs (AMD EPYC, Intel Xeon).", "rev-vdW-DF2 single point on a slab in our DFT code, with a search for lower electronic states, 5 runs (94 to 102 atoms): 39 to 356 s each on 16 vCPUs (AMD EPYC, Intel Xeon).", "a search for a fragment's poses with the learned potential PET-MAD (72 atoms): 508 s on 16 vCPUs (AMD EPYC).", "a search for a fragment's poses among spectators with the learned potential PET-MAD (102 atoms): 580 s on 16 vCPUs (Intel Xeon).", "r²SCAN+rVV10 single point on a slab in our DFT code, with a search for lower electronic states, 2 runs (94 to 102 atoms): 214 to 462 s each on 16 vCPUs (AMD EPYC, Intel Xeon).", "optB88-vdW single point on a slab in our DFT code, with a search for lower electronic states, 2 runs (94 to 102 atoms): 53 to 66 s each on 16 vCPUs (AMD EPYC, Intel Xeon).", "RPBE single point on a slab in our DFT code, with a search for lower electronic states, 2 runs (94 to 102 atoms): 47 to 52 s each on 16 vCPUs (AMD EPYC, Intel Xeon).", "rev-vdW-DF2 force constants of an adsorbate by finite differences in our DFT code, 2 runs (102 atoms): 351 to 373 s each on 16 vCPUs (AMD EPYC, Intel Xeon)."]}